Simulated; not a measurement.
{"material": "amorphous C₅₂Si₄₈ at 2.216 g/cm³", "family": "covalent amorphous films", "design": {"base": "Si", "second": "C", "second_percent": 52, "third": null, "third_percent": 0, "fourth": null, "fourth_percent": 0, "packing": 85}, "nominal_atomic_percent": {"C": 52.0, "Si": 48.0}, "method": "One cell of this glass, which learned potentials quenched from the melt and DFT then relaxed. One cell's values scatter about the glass's. Springs hindered gas molecules from forming while it was hot, and where there is Si they also hinder any O from bonding to C or H. The density is an input. So fast a quench leaves far more dangling bonds than a real film has, and the composition may really crystallise or unmix. VASP then calculated the cells in r²SCAN+rVV10 at one k-point, without spin. A cell counts as relaxed if no force is over 0.15 eV/Å. A learned potential proposes how the ions follow a strain or a field, and directions in which it slides are pinned. That can leave one cell's modulus a fifth too high. The moduli are Voigt's averages, an upper bound. Neighbours are counted within 0.4 Å of the sum of their covalent radii but not across four-membered rings, and their means are over the atoms other than hydrogen. The mean bond length averages each kind of bond's median, and leaves out bonds to hydrogen. The formation energy is from the elements' crystals and molecules, whose runs had their own cutoff and k-meshes, with no correction. The electrons' responses are plain r²SCAN's. The spectrum is of independent electrons on a finer mesh, with the empty bands raised by HSE06's shift. The index is at 633 nm, from ε∞ in a finite field, with that spectrum's dispersion. A defect's absorption can pull a cell's index below √ε∞.", "check_against_measurements": {"summary": "Against measurements on deposited films, at their measured densities, this method's mean error, and its root-mean-square error in a change, were: Young's modulus 15% high and 31% (9 cases, and 4 with no value); index 31% high and 76% (10 cases, and 7 with no value); dielectric constant κ 4% low and 23% (13 cases, and 1 with no value). Over amorphous materials of all sorts, they were 1% high and 2% for 50 bond lengths, and 1% high and 13% for 53 coordination numbers. The index did no better than predicting no change. No formation energy or thermal conductivity was compared.", "properties": {"Young's modulus": {"bar": "missed, with an error in a change of 31%, against a bar of 22% and 143% for predicting no change", "least_change_taken_as_resolved": "37%"}, "dielectric constant κ": {"bar": "missed, with an error in a change of 23%, against a bar of 15% and 40% for predicting no change", "least_change_taken_as_resolved": "27%"}, "mean bond length": {"bar": "missed, with an error in a change of 2.7% among films, against a bar of 2% and 22% for predicting no change", "least_change_taken_as_resolved": "4%"}, "mean coordination number": {"bar": "missed, with an error in a change of 13% (15% among films), against a bar of 10% and 69% for predicting no change", "least_change_taken_as_resolved": "17%"}}, "failed": {"refractive index": "an error in a change of 76%, against a bar of 3.5% and 18% for predicting no change"}}, "atoms_in_the_cell": {"C": 52, "Si": 48}, "density_g_per_cm3": 2.216, "youngs_modulus_gpa": 183.364, "mean_coordination": 3.82, "mean_bond_length_angstrom": 1.91, "formation_energy_ev_per_atom": 0.373, "pressure_gpa": -9.143, "bulk_modulus_gpa": 86.38, "shear_modulus_gpa": 79.987, "failures": [], "structure_from_the_learned_potential": {"cubic_cell_side_angstrom": 11.391, "positions_angstrom": {"C": [[10.682, 6.789, 9.464], [6.956, 9.112, 6.029], [0.898, 8.847, 8.179], [9.678, 10.851, 7.613], [1.771, 8.621, 1.997], [2.054, 11.091, 0.709], [4.778, 6.009, 10.434], [3.944, 7.161, 1.845], [8.358, 6.691, 7.506], [9.045, 10.555, 4.549], [8.52, 1.438, 2.779], [4.291, 1.914, 6.379], [1.05, 6.025, 3.561], [3.803, 3.243, 0.331], [0.241, 8.747, 10.903], [0.262, 1.785, 9.152], [5.505, 3.315, 8.982], [10.652, 3.224, 0.256], [2.642, 10.852, 4.069], [2.831, 3.56, 10.536], [3.603, 10.776, 1.272], [10.907, 10.088, 2.509], [10.117, 1.901, 6.343], [10.332, 5.782, 1.268], [3.75, 4.525, 4.227], [3.293, 0.891, 9.466], [11.28, 1.308, 3.545], [5.752, 7.85, 8.183], [9.773, 4.152, 4.127], [6.692, 3.353, 3.614], [9.904, 7.197, 4.317], [5.759, 5.126, 6.255], [8.212, 4.747, 10.177], [1.657, 1.17, 0.703], [2.39, 6.723, 9.056], [1.513, 5.973, 0.342], [1.52, 2.877, 4.981], [9.225, 3.906, 8.896], [11.355, 6.32, 6.559], [7.203, 2.652, 6.497], [9.348, 9.658, 8.175], [3.853, 2.001, 3.114], [1.348, 0.235, 6.655], [7.218, 1.255, 5.894], [1.39, 3.548, 2.109], [3.488, 8.978, 10.474], [0.514, 8.987, 4.979], [4.12, 7.817, 5.496], [5.823, 11.319, 3.959], [8.953, 4.587, 5.447], [4.562, 4.149, 1.2], [4.404, 10.525, 6.667]], "Si": [[4.413, 6.02, 5.265], [0.371, 7.105, 4.992], [3.257, 9.533, 5.487], [8.915, 0.382, 6.098], [6.246, 4.869, 9.592], [9.572, 6.272, 6.025], [1.849, 4.341, 3.732], [6.511, 6.169, 7.666], [7.045, 1.436, 3.834], [8.932, 3.269, 6.989], [10.96, 2.704, 4.776], [2.077, 6.818, 2.08], [3.358, 2.776, 4.961], [1.431, 0.889, 4.761], [4.369, 7.55, 9.443], [3.451, 8.812, 1.183], [7.234, 10.107, 4.63], [10.724, 8.739, 9.212], [7.097, 4.142, 5.28], [4.09, 0.127, 3.014], [0.454, 4.589, 0.937], [8.464, 3.283, 2.748], [1.273, 9.707, 3.431], [9.838, 0.204, 3.158], [4.249, 2.505, 9.885], [11.213, 0.904, 7.588], [5.456, 0.46, 5.813], [0.722, 6.872, 8.081], [3.255, 0.53, 7.427], [5.551, 3.178, 7.203], [10.207, 9.062, 4.091], [1.858, 8.451, 9.752], [10.459, 5.833, 3.168], [4.919, 3.581, 2.953], [2.782, 2.39, 1.619], [5.278, 8.771, 6.667], [3.409, 10.821, 10.758], [10.483, 2.902, 9.846], [1.743, 1.846, 10.23], [9.147, 4.404, 0.607], [2.756, 5.453, 10.365], [0.66, 9.721, 1.03], [1.248, 9.693, 6.571], [0.304, 2.062, 1.748], [9.219, 5.826, 8.987], [4.634, 5.91, 0.827], [11.296, 6.902, 11.266], [7.823, 8.513, 7.529]]}}, "structure_relaxed_by_dft": {"cubic_cell_side_angstrom": 11.391, "positions_angstrom": {"C": [[10.731, 6.74, 9.447], [6.973, 9.146, 6.038], [0.898, 8.821, 8.164], [9.705, 10.819, 7.644], [1.766, 8.627, 1.973], [2.021, 11.084, 0.677], [4.863, 6.038, 10.432], [3.951, 7.183, 1.822], [8.375, 6.671, 7.484], [9.069, 10.593, 4.569], [8.53, 1.432, 2.69], [4.276, 1.928, 6.357], [1.042, 6.041, 3.55], [3.694, 3.418, 0.513], [0.245, 8.73, 10.882], [0.264, 1.803, 9.161], [5.492, 3.358, 8.909], [10.627, 3.205, 0.281], [2.625, 10.842, 4.066], [2.961, 3.556, 10.59], [3.63, 10.783, 1.266], [10.879, 10.076, 2.504], [10.12, 1.891, 6.366], [10.358, 5.795, 1.248], [3.711, 4.54, 4.252], [3.254, 0.897, 9.403], [11.264, 1.297, 3.574], [5.789, 7.856, 8.17], [9.757, 4.111, 4.123], [6.673, 3.334, 3.608], [9.881, 7.181, 4.329], [5.76, 5.071, 6.249], [8.213, 4.726, 10.14], [1.64, 1.174, 0.723], [2.462, 6.731, 9.042], [1.554, 5.938, 0.331], [1.484, 2.893, 5.041], [9.193, 3.888, 8.919], [11.365, 6.31, 6.55], [7.217, 2.529, 6.623], [9.338, 9.629, 8.227], [3.835, 2.011, 3.158], [1.356, 0.232, 6.642], [7.207, 1.17, 6.288], [1.34, 3.537, 2.145], [3.501, 8.988, 10.472], [0.494, 8.991, 4.969], [4.15, 7.818, 5.489], [5.872, 11.389, 4.003], [8.929, 4.547, 5.454], [4.58, 4.203, 1.258], [4.402, 10.526, 6.663]], "Si": [[4.396, 6.027, 5.256], [0.367, 7.113, 4.983], [3.25, 9.526, 5.478], [8.949, 0.35, 6.167], [6.255, 4.906, 9.582], [9.577, 6.261, 6.029], [1.808, 4.352, 3.746], [6.539, 6.16, 7.65], [6.938, 1.445, 3.42], [8.965, 3.253, 7.014], [10.962, 2.695, 4.808], [2.082, 6.823, 2.067], [3.308, 2.789, 4.979], [1.416, 0.857, 4.768], [4.376, 7.566, 9.425], [3.439, 8.828, 1.14], [7.271, 10.138, 4.645], [10.725, 8.699, 9.209], [7.094, 4.145, 5.256], [4.042, 0.14, 3.016], [0.452, 4.579, 0.938], [8.501, 3.317, 2.753], [1.259, 9.701, 3.409], [9.857, 0.179, 3.152], [4.148, 2.526, 9.604], [11.246, 0.895, 7.599], [5.455, 0.47, 5.856], [0.767, 6.855, 8.07], [3.222, 0.509, 7.387], [5.482, 3.24, 7.114], [10.201, 9.054, 4.113], [1.872, 8.457, 9.733], [10.473, 5.838, 3.162], [4.87, 3.609, 3.009], [2.733, 2.381, 1.687], [5.289, 8.777, 6.658], [3.399, 10.839, 10.767], [10.475, 2.899, 9.865], [1.734, 1.836, 10.269], [9.155, 4.422, 0.601], [2.812, 5.476, 10.369], [0.634, 9.71, 1.007], [1.251, 9.672, 6.566], [0.271, 2.054, 1.76], [9.249, 5.814, 8.965], [4.729, 5.977, 0.826], [11.331, 6.879, 11.247], [7.832, 8.502, 7.557]]}}, "run_times": ["melt and quenches on learned NEPs in LAMMPS, and an anneal on PET-MAD-S 1.6, 6 runs (100 atoms): 2,293 to 3,568 s each on 4 vCPUs (AMD EPYC, Intel Xeon).", "r²SCAN+rVV10 relaxation in VASP, 3 runs (100 atoms): 567 to 922 s each on 16 vCPUs (AMD EPYC, Intel Xeon).", "r²SCAN response to a field in VASP, 2 runs (100 atoms): 1,900 to 1,972 s each on 16 vCPUs (AMD EPYC).", "r²SCAN response to a field in VASP (again, by damped steps, as the Born charges had missed their sum rule) (100 atoms): 4,580 s on 16 vCPUs (AMD EPYC).", "r²SCAN+rVV10 force constants in VASP (100 atoms): 547 s on 16 vCPUs (AMD EPYC).", "r²SCAN+rVV10 elastic constants in VASP, 3 runs (100 atoms): 769 to 1,344 s each on 16 vCPUs (AMD EPYC).", "HSE06 levels in VASP, 2 runs (100 atoms): 98 to 140 s each on 16 vCPUs (AMD EPYC).", "r²SCAN optical spectrum in VASP, 2 runs (100 atoms): 291 to 410 s each on 16 vCPUs (AMD EPYC, Intel Xeon).", "r²SCAN response to a field in VASP (again, by damped steps, as the Born charges had missed their sum rule), with no result: 13,055 s on 16 vCPUs (AMD EPYC)."]}